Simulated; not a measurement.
{"material": "TiP on Si(111)", "family": "metallic compounds on silicon and germanium", "design": {"semiconductor": "Si", "face": "(111)", "contact": "TiP"}, "name": "TiP on Si(111)", "semiconductor": "Si", "semiconductor_face": "(111)", "contact": "TiP", "contact_structure": "relaxed from COD 9008969", "contact_space_group": "P6_3/mmc", "spin": "none, so any magnetic order is left out", "terminating_element": null, "segregated_element": null, "method": "Periodic cells of alternating semiconductor and contact, each with two interfaces and its own orientation of the contact, which takes the strain. The learned potential PET-MAD chose each cell's endings and arrangement. Our DFT code then relaxed all but the semiconductor's middle in r²SCAN (PAW, 480 eV). A barrier joins r²SCAN's Fermi level to the bulk's HSE06 band edges through the electrostatic potential in that middle, with spin–orbit coupling in the valence edge. It and the interface energy are means of the cell's two interfaces. The interface energy is against the bulk semiconductor and the strained contact, whose strain energy is the learned potential's, at the chemical potentials given, which are in the middle of any range that is left free, and against the pure element for any added atoms. That with no reservoir has each cell at the potentials that favour it least, of those that the two crystals allow. A relaxation has settled once its forces are under 0.12 eV/Å and the next step promises under 0.03 eV, or once they are under 0.35 eV/Å and two steps have gained under 0.03 eV.", "check_against_measurements": {"summary": "This method failed its comparison with measurements on such contacts. Against published barriers of 12 compound contacts on Si and Ge, half of them sputtered nitrides and most with one reading, it was 0.30 eV off (root mean square). The difference between two contacts was 0.36 eV off, which is worse than the 0.26 eV of predicting none, and had the right sign in only 7 of 18 pairs that differ by 0.2 eV or more. Three of the nitrides, including the worst miss, had an amorphous layer at the interface, which the calculation lacks, but it fails without them too. SiGe and interface energies are unchecked. So these values are this method's, and aren't known to be a real contact's.", "properties": {}}, "notes": ["every interface is clean and at 0 K; the search lets the outer 3 to 4 Å of each crystal mix, which for a reactive metal can take up most or all of the contact, as that may be only 11 Å thick", "the search is short and can miss the lowest arrangement, and the barriers have no image lowering or band bending", "the k-mesh is shifted to leave out the zone's centre, so states at a band's very edge aren't sampled; a negative barrier means that the Fermi level lies in the band, and its size is rough", "VASP supplied the band edges' small steps from the k-mesh to the true extrema, and the spin–orbit shift"], "electron_barrier_eV": 0.4, "hole_barrier_eV": 0.72, "hse06_band_gap_eV": 1.12, "interface_energy_J_per_m2": 1.47, "interface_energy_with_no_reservoir_J_per_m2": 2.55, "values_are": "means over the cells", "cells_without_a_result": 0, "barrier_standard_error_eV": 0.1, "barrier_standard_error_is": "from the 0.14 eV by which such a contact's cells usually scatter", "chemical_potentials_against_the_elements_eV": {"Si": 0.0, "Ti": -1.32, "P": -1.32}, "cells": [{"contact_face": "(0001)", "contact_strains_percent": [-3.0, -3.0], "area_angstrom2": 89.7, "formula": "P63Si108Ti72", "electron_barrier_eV": 0.39, "hole_barrier_eV": 0.73, "interface_energy_J_per_m2": 1.5, "rough_electron_barriers_at_the_semiconductors_upper_and_lower_faces_from_the_field_in_its_middle_eV": [0.49, 0.29], "k_mesh": [4, 4, 1], "largest_force_eV_per_angstrom": 0.076, "relaxation_settled": true, "thickest_mixed_layer_angstrom": 0.0, "contact_atoms": 135, "contact_atoms_over_3.6_angstrom_from_the_semiconductors": 109, "structure_from_the_learned_potential": {"lattice_angstrom": [[-1.923, 9.993, 0.0], [-7.693, -6.662, 0.0], [-1.208, 2.214, 46.515]], "species": ["Ti", "Ti", "Ti", "Ti", "Ti", "Ti", "Ti", "Ti", "Ti", "P", "P", "P", "P", "P", "P", "P", "P", "P", "Ti", "Ti", "Ti", "Ti", "Ti", "Ti", "Ti", "Ti", "Ti", "Si", "Si", "Si", "Si", "Si", "Si", "Si", "Si", "Si", "Si", "Si", "Si", "Si", "Si", "Si", "Si", "Si", "Si", "Si", "Si", "Si", "Si", "Si", "Si", "Si", "Si", "Si", "Si", "Si", "Si", "Si", "Si", "Si", "Si", "Si", "Si", "Si", "Si", "Si", "Si", "Si", "Si", "Si", "Si", "Si", "Si", "Si", "Si", "Si", "Si", "Si", "Si", "Si", "Si", "Si", "Si", "Si", "Si", "Si", "Si", "Si", "Si", "Si", "Si", "Si", "Si", "Si", "Si", "Si", "Si", "Si", "Si", "Si", "Si", "Si", "Si", "Si", "Si", "Si", "Si", "Si", "Si", "Si", "Si", "Si", "Si", "Si", "Si", "Si", "Si", "Si", "Si", "Si", "Si", "Si", "Si", "Si", "Si", "Si", "Si", "Si", "Si", "Si", "Si", "Si", "Si", "Si", "Si", "Ti", "Ti", "Ti", "Ti", "Ti", "Ti", "Ti", "Ti", "Ti", "P", "P", "P", "P", "P", "P", "P", "P", "P", "Ti", "Ti", "Ti", "Ti", "Ti", "Ti", "Ti", "Ti", "Ti", "P", "P", "P", "P", "P", "P", "P", "P", "P", "Ti", "Ti", "Ti", "Ti", "Ti", "Ti", "Ti", "Ti", "Ti", "P", "P", "P", "P", "P", "P", "P", "P", "P", "Ti", "Ti", "Ti", "Ti", "Ti", "Ti", "Ti", "Ti", "Ti", "P", "P", "P", "P", "P", "P", "P", "P", "P", "Ti", "Ti", "Ti", "Ti", "Ti", "Ti", "Ti", "Ti", "Ti", "P", "P", "P", "P", "P", "P", "P", "P", "P", "Ti", "Ti", "Ti", "Ti", "Ti", "Ti", "Ti", "Ti", "Ti", "P", "P", "P", "P", "P", "P", "P", "P", "P"], "cartesian_positions_angstrom": [[-7.768, -0.719, -15.822], [-8.445, 2.608, -15.801], [-3.306, 7.042, -15.795], [-2.626, 3.658, -15.793], [-7.146, -4.087, -15.789], [-5.799, 4.824, -15.772], [-5.16, 1.49, -15.77], [-4.571, -1.828, -15.766], [-2.002, 0.34, -15.762], [-2.0, 5.54, -14.458], [-7.13, 1.174, -14.424], [-6.552, -2.208, -14.391], [-7.721, 4.46, -14.392], [-1.356, 2.156, -14.316], [-4.49, 3.336, -14.31], [-5.224, 6.708, -14.314], [-2.67, 8.824, -14.303], [-3.916, -0.007, -14.285], [-5.961, -0.325, -13.057], [-7.636, -6.027, -13.037], [-8.981, 0.659, -13.026], [-8.492, -2.617, -13.01], [-3.878, 5.264, -13.003], [-6.408, 3.017, -12.991], [-5.307, -3.629, -12.99], [-3.258, 1.821, -12.867], [-2.664, -1.489, -12.809], [-4.69, -1.559, -11.269], [-5.178, 1.251, -11.268], [-7.464, -4.191, -11.215], [-5.748, 5.064, -11.215], [-8.332, 2.4, -11.205], [-1.982, 5.544, -11.123], [-7.618, 0.069, -10.836], [-3.999, 6.733, -10.773], [-2.024, 3.206, -10.764], [-3.079, 0.178, -10.643], [-0.609, 0.331, -10.5], [-5.433, -3.501, -10.291], [-6.269, 2.995, -10.286], [-7.656, -0.003, -8.403], [-3.849, 6.682, -8.366], [-1.946, 3.322, -8.353], [-3.753, 0.028, -8.306], [-0.051, 0.036, -8.223], [-5.801, 3.282, -8.064], [-5.719, -3.331, -8.039], [-1.903, 7.761, -7.536], [-7.722, -2.203, -7.516], [-3.838, 4.466, -7.511], [-5.737, 1.033, -7.47], [-3.778, -2.177, -7.448], [-1.924, 1.16, -7.411], [-7.727, 4.419, -7.405], [-7.693, -2.221, -5.104], [-1.923, 7.773, -5.104], [-5.77, 1.11, -5.104], [-7.693, 4.442, -5.104], [-1.923, 1.11, -5.104], [-3.846, 4.442, -5.104], [-3.846, -2.221, -5.104], [-5.77, -1.11, -4.318], [-7.693, 2.221, -4.318], [-3.846, 2.221, -4.318], [-5.77, 5.552, -4.318], [-7.693, -4.442, -4.318], [-1.923, 5.552, -4.318], [-1.923, -1.11, -4.318], [-5.77, -1.11, -1.963], [-7.693, 2.221, -1.963], [-3.846, 2.221, -1.963], [-5.77, 5.552, -1.963], [-7.693, -4.442, -1.963], [-1.923, 5.552, -1.963], [-1.923, -1.11, -1.963], [-3.846, 0.0, -1.178], [-5.77, 3.331, -1.178], [-1.923, 3.331, -1.178], [-3.846, 6.662, -1.178], [-5.77, -3.331, -1.178], [-7.693, 0.0, -1.178], [-1.923, 9.993, -1.178], [-3.846, 0.0, 1.178], [-5.77, 3.331, 1.178], [-1.923, 3.331, 1.178], [-3.846, 6.662, 1.178], [-5.77, -3.331, 1.178], [-7.693, 0.0, 1.178], [-1.923, 9.993, 1.178], [-1.923, 1.11, 1.963], [-3.846, 4.442, 1.963], [-7.693, -2.221, 1.963], [-1.923, 7.773, 1.963], [-3.846, -2.221, 1.963], [-5.77, 1.11, 1.963], [-7.693, 4.442, 1.963], [-1.923, 1.11, 4.318], [-3.846, 4.442, 4.318], [-7.693, -2.221, 4.318], [-1.923, 7.773, 4.318], [-3.846, -2.221, 4.318], [-5.77, 1.11, 4.318], [-7.693, 4.442, 4.318], [-7.693, -4.442, 5.104], [-1.923, 5.552, 5.104], [-5.77, -1.11, 5.104], [-7.693, 2.221, 5.104], [-1.923, -1.11, 5.104], [-3.846, 2.221, 5.104], [-5.77, 5.552, 5.104], [-1.956, 5.539, 7.435], [-5.752, -1.131, 7.435], [-7.693, 2.248, 7.435], [-5.775, 5.55, 7.485], [-7.708, -4.382, 7.492], [-1.872, -1.134, 7.492], [-3.899, 2.181, 7.493], [-7.698, -0.003, 8.103], [-3.82, -0.077, 8.251], [-7.649, -6.599, 8.25], [-2.009, 3.338, 8.253], [-3.834, 6.626, 8.31], [-5.755, -3.301, 8.311], [-5.813, 3.331, 8.311], [-7.695, -0.0, 10.424], [-3.677, -0.561, 10.552], [-7.305, -6.245, 10.554], [-2.494, 3.454, 10.556], [-5.672, -3.144, 10.67], [-3.735, 6.47, 10.671], [-5.999, 3.324, 10.673], [-7.986, -2.277, 10.884], [-5.577, 0.882, 10.885], [-1.828, 8.046, 10.889], [-1.928, 1.102, 10.919], [-3.36, -2.514, 12.495], [-7.688, 5.002, 12.494], [-4.343, 4.163, 12.495], [-7.082, 1.816, 12.662], [-1.884, 6.278, 12.664], [-6.424, -1.441, 12.662], [-1.317, 2.923, 12.78], [-0.656, -0.331, 12.783], [-3.802, 0.726, 12.781], [-5.773, 5.548, 13.864], [-6.994, -3.384, 13.981], [-3.28, 7.741, 13.984], [-5.117, 2.293, 13.983], [-4.51, -1.118, 14.065], [-8.322, 3.311, 14.066], [-2.56, 4.458, 14.065], [-7.695, -0.004, 14.08], [-1.924, 1.107, 14.2], [-5.105, -3.007, 15.437], [-3.898, 5.916, 15.438], [-6.389, 3.741, 15.438], [-8.304, -1.883, 15.461], [-5.762, 0.408, 15.461], [-9.018, 1.463, 15.461], [-3.237, 2.621, 15.489], [-7.65, -5.176, 15.489], [-2.58, -0.786, 15.489], [-3.216, -2.617, 17.066], [-5.748, -4.815, 17.067], [-4.502, 4.084, 17.067], [-0.643, -0.383, 17.069], [-7.061, 1.863, 17.044], [-3.854, 0.739, 17.069], [-1.937, 6.27, 17.044], [-6.392, -1.488, 17.044], [-1.277, 2.959, 17.069], [-3.85, 5.916, 18.678], [-6.413, 3.698, 18.679], [-3.211, 2.594, 18.671], [-8.978, 1.467, 18.663], [-5.779, 0.371, 18.663], [-2.572, -0.752, 18.671], [-8.328, -1.852, 18.663], [-5.13, -2.966, 18.679], [-7.687, -5.186, 18.671], [-5.771, 5.547, 20.088], [-8.338, 3.32, 20.078], [-5.131, 2.214, 20.08], [-3.206, 7.768, 20.079], [-7.695, -0.005, 20.077], [-4.494, -1.11, 20.078], [-2.56, 4.438, 20.078], [-7.054, -3.335, 20.08], [-1.925, 1.105, 20.071], [-3.206, -2.592, 21.488], [-5.773, -4.819, 21.488], [-4.485, 4.065, 21.488], [-0.644, -0.374, 21.486], [-7.053, 1.845, 21.488], [-3.845, 0.736, 21.487], [-1.923, 6.288, 21.487], [-6.413, -1.485, 21.488], [-1.282, 2.953, 21.486], [-3.848, 5.917, 23.096], [-6.411, 3.695, 23.096], [-3.205, 2.585, 23.097], [-8.978, 1.475, 23.096], [-5.771, 0.366, 23.096], [-2.565, -0.745, 23.097], [-8.336, -1.857, 23.096], [-5.13, -2.966, 23.096], [-7.694, -5.189, 23.096], [-3.205, -2.594, 24.706], [-5.77, -4.817, 24.705], [-4.487, 4.067, 24.705], [-0.64, -0.377, 24.707], [-7.056, 1.846, 24.705], [-3.847, 0.735, 24.706], [-1.925, 6.288, 24.706], [-6.414, -1.484, 24.704], [-1.28, 2.954, 24.705], [-5.77, 5.548, 26.113], [-8.334, 3.329, 26.118], [-5.134, 2.214, 26.11], [-3.206, 7.766, 26.119], [-7.696, -0.005, 26.116], [-4.492, -1.117, 26.112], [-2.561, 4.432, 26.111], [-7.048, -3.336, 26.114], [-1.921, 1.102, 26.112], [-3.844, 5.906, 27.519], [-6.406, 3.701, 27.522], [-3.21, 2.578, 27.511], [-8.973, 1.48, 27.524], [-5.773, 0.364, 27.521], [-2.574, -0.746, 27.519], [-8.329, -1.859, 27.522], [-5.126, -2.966, 27.528], [-7.693, -5.179, 27.523], [-3.196, -2.608, 29.13], [-5.76, -4.812, 29.147], [-4.476, 4.043, 29.132], [-0.657, -0.363, 29.122], [-7.039, 1.858, 29.132], [-3.862, 0.734, 29.132], [-1.92, 6.278, 29.124], [-6.405, -1.485, 29.148], [-1.301, 2.952, 29.129]]}, "structure_relaxed_in_r2scan": {"lattice_angstrom": [[-1.923, 9.993, 0.0], [-7.693, -6.662, 0.0], [-1.204, 2.222, 46.399]], "species": ["Ti", "Ti", "Ti", "Ti", "Ti", "Ti", "Ti", "Ti", "Ti", "P", "P", "P", "P", "P", "P", "P", "P", "P", "Ti", "Ti", "Ti", "Ti", "Ti", "Ti", "Ti", "Ti", "Ti", "Si", "Si", "Si", "Si", "Si", "Si", "Si", "Si", "Si", "Si", "Si", "Si", "Si", "Si", "Si", "Si", "Si", "Si", "Si", "Si", "Si", "Si", "Si", "Si", "Si", "Si", "Si", "Si", "Si", "Si", "Si", "Si", "Si", "Si", "Si", "Si", "Si", "Si", "Si", "Si", "Si", "Si", "Si", "Si", "Si", "Si", "Si", "Si", "Si", "Si", "Si", "Si", "Si", "Si", "Si", "Si", "Si", "Si", "Si", "Si", "Si", "Si", "Si", "Si", "Si", "Si", "Si", "Si", "Si", "Si", "Si", "Si", "Si", "Si", "Si", "Si", "Si", "Si", "Si", "Si", "Si", "Si", "Si", "Si", "Si", "Si", "Si", "Si", "Si", "Si", "Si", "Si", "Si", "Si", "Si", "Si", "Si", "Si", "Si", "Si", "Si", "Si", "Si", "Si", "Si", "Si", "Si", "Si", "Ti", "Ti", "Ti", "Ti", "Ti", "Ti", "Ti", "Ti", "Ti", "P", "P", "P", "P", "P", "P", "P", "P", "P", "Ti", "Ti", "Ti", "Ti", "Ti", "Ti", "Ti", "Ti", "Ti", "P", "P", "P", "P", "P", "P", "P", "P", "P", "Ti", "Ti", "Ti", "Ti", "Ti", "Ti", "Ti", "Ti", "Ti", "P", "P", "P", "P", "P", "P", "P", "P", "P", "Ti", "Ti", "Ti", "Ti", "Ti", "Ti", "Ti", "Ti", "Ti", "P", "P", "P", "P", "P", "P", "P", "P", "P", "Ti", "Ti", "Ti", "Ti", "Ti", "Ti", "Ti", "Ti", "Ti", "P", "P", "P", "P", "P", "P", "P", "P", "P", "Ti", "Ti", "Ti", "Ti", "Ti", "Ti", "Ti", "Ti", "Ti", "P", "P", "P", "P", "P", "P", "P", "P", "P"], "cartesian_positions_angstrom": [[-7.76, -0.715, -15.782], [-8.434, 2.596, -15.791], [-3.316, 7.041, -15.77], [-2.618, 3.649, -15.767], [-7.128, -4.088, -15.78], [-5.825, 4.804, -15.776], [-5.18, 1.488, -15.755], [-4.59, -1.84, -15.755], [-2.005, 0.33, -15.734], [-2.0, 5.543, -14.451], [-7.128, 1.17, -14.369], [-6.555, -2.206, -14.353], [-7.736, 4.442, -14.354], [-1.343, 2.147, -14.304], [-4.486, 3.333, -14.301], [-5.247, 6.688, -14.304], [-2.664, 8.816, -14.29], [-3.936, -0.011, -14.295], [-5.926, -0.324, -12.995], [-7.642, -6.058, -13.005], [-8.994, 0.667, -13.0], [-8.504, -2.629, -13.008], [-3.883, 5.261, -13.005], [-6.369, 3.039, -12.956], [-5.332, -3.642, -12.96], [-3.252, 1.8, -12.871], [-2.703, -1.497, -12.849], [-4.674, -1.621, -11.239], [-5.165, 1.29, -11.235], [-7.455, -4.187, -11.202], [-5.733, 5.06, -11.199], [-8.336, 2.41, -11.177], [-1.972, 5.549, -11.093], [-7.612, 0.071, -10.838], [-4.001, 6.728, -10.803], [-2.014, 3.208, -10.779], [-3.053, 0.164, -10.676], [-0.605, 0.373, -10.465], [-5.417, -3.54, -10.264], [-6.28, 3.006, -10.258], [-7.665, 0.0, -8.408], [-3.857, 6.684, -8.391], [-1.945, 3.32, -8.366], [-3.777, 0.026, -8.347], [-0.047, 0.04, -8.204], [-5.799, 3.299, -8.035], [-5.728, -3.327, -8.015], [-1.912, 7.761, -7.541], [-7.73, -2.199, -7.514], [-3.829, 4.474, -7.513], [-5.745, 1.039, -7.474], [-3.78, -2.173, -7.453], [-1.943, 1.151, -7.42], [-7.728, 4.427, -7.395], [-7.693, -2.221, -5.104], [-1.923, 7.773, -5.104], [-5.77, 1.11, -5.104], [-7.693, 4.442, -5.104], [-1.923, 1.11, -5.104], [-3.846, 4.442, -5.104], [-3.846, -2.221, -5.104], [-5.77, -1.11, -4.318], [-7.693, 2.221, -4.318], [-3.846, 2.221, -4.318], [-5.77, 5.552, -4.318], [-7.693, -4.442, -4.318], [-1.923, 5.552, -4.318], [-1.923, -1.11, -4.318], [-5.77, -1.11, -1.963], [-7.693, 2.221, -1.963], [-3.846, 2.221, -1.963], [-5.77, 5.552, -1.963], [-7.693, -4.442, -1.963], [-1.923, 5.552, -1.963], [-1.923, -1.11, -1.963], [-3.846, 0.0, -1.178], [-5.77, 3.331, -1.178], [-1.923, 3.331, -1.178], [-3.846, 6.662, -1.178], [-5.77, -3.331, -1.178], [-7.693, 0.0, -1.178], [-1.923, 9.993, -1.178], [-3.846, 0.0, 1.178], [-5.77, 3.331, 1.178], [-1.923, 3.331, 1.178], [-3.846, 6.662, 1.178], [-5.77, -3.331, 1.178], [-7.693, 0.0, 1.178], [-1.923, 9.993, 1.178], [-1.923, 1.11, 1.963], [-3.846, 4.442, 1.963], [-7.693, -2.221, 1.963], [-1.923, 7.773, 1.963], [-3.846, -2.221, 1.963], [-5.77, 1.11, 1.963], [-7.693, 4.442, 1.963], [-1.923, 1.11, 4.318], [-3.846, 4.442, 4.318], [-7.693, -2.221, 4.318], [-1.923, 7.773, 4.318], [-3.846, -2.221, 4.318], [-5.77, 1.11, 4.318], [-7.693, 4.442, 4.318], [-7.693, -4.442, 5.104], [-1.923, 5.552, 5.104], [-5.77, -1.11, 5.104], [-7.693, 2.221, 5.104], [-1.923, -1.11, 5.104], [-3.846, 2.221, 5.104], [-5.77, 5.552, 5.104], [-1.955, 5.536, 7.442], [-5.75, -1.133, 7.442], [-7.692, 2.246, 7.444], [-5.772, 5.547, 7.496], [-7.708, -4.397, 7.493], [-1.882, -1.129, 7.49], [-3.88, 2.184, 7.49], [-7.698, -0.006, 8.12], [-3.824, -0.073, 8.274], [-7.65, -6.612, 8.273], [-1.997, 3.341, 8.282], [-3.831, 6.633, 8.313], [-5.761, -3.308, 8.313], [-5.797, 3.319, 8.311], [-7.709, -0.008, 10.458], [-3.633, -0.584, 10.587], [-7.313, -6.196, 10.586], [-2.548, 3.415, 10.594], [-5.727, -3.166, 10.679], [-3.739, 6.521, 10.682], [-5.893, 3.267, 10.681], [-8.009, -2.292, 10.853], [-5.575, 0.833, 10.873], [-1.828, 8.064, 10.873], [-1.926, 1.109, 10.905], [-3.378, -2.507, 12.513], [-7.685, 4.995, 12.506], [-4.324, 4.196, 12.501], [-7.075, 1.828, 12.676], [-1.88, 6.28, 12.68], [-6.419, -1.437, 12.669], [-1.298, 2.919, 12.805], [-0.677, -0.333, 12.81], [-3.803, 0.753, 12.801], [-5.773, 5.551, 13.883], [-6.994, -3.38, 14.003], [-3.275, 7.74, 14.008], [-5.118, 2.296, 14.005], [-4.517, -1.095, 14.073], [-8.336, 3.299, 14.068], [-2.539, 4.456, 14.078], [-7.691, -0.001, 14.084], [-1.925, 1.111, 14.236], [-5.104, -2.989, 15.457], [-3.887, 5.905, 15.461], [-6.409, 3.735, 15.458], [-8.297, -1.863, 15.505], [-5.781, 0.399, 15.506], [-8.999, 1.453, 15.504], [-3.231, 2.63, 15.507], [-7.641, -5.192, 15.507], [-2.6, -0.782, 15.506], [-3.206, -2.614, 17.079], [-5.753, -4.806, 17.076], [-4.511, 4.077, 17.076], [-0.647, -0.388, 17.075], [-7.06, 1.873, 17.058], [-3.857, 0.745, 17.081], [-1.942, 6.271, 17.059], [-6.387, -1.488, 17.059], [-1.271, 2.958, 17.078], [-3.856, 5.911, 18.682], [-6.418, 3.705, 18.685], [-3.207, 2.592, 18.673], [-8.977, 1.471, 18.671], [-5.771, 0.371, 18.674], [-2.572, -0.744, 18.675], [-8.326, -1.856, 18.669], [-5.122, -2.965, 18.683], [-7.69, -5.19, 18.675], [-5.772, 5.548, 20.085], [-8.338, 3.324, 20.079], [-5.13, 2.22, 20.077], [-3.207, 7.769, 20.072], [-7.694, -0.003, 20.074], [-4.49, -1.111, 20.078], [-2.562, 4.438, 20.074], [-7.052, -3.336, 20.073], [-1.925, 1.108, 20.073], [-3.207, -2.593, 21.481], [-5.771, -4.816, 21.482], [-4.486, 4.07, 21.482], [-0.644, -0.374, 21.48], [-7.054, 1.846, 21.481], [-3.847, 0.737, 21.482], [-1.925, 6.289, 21.479], [-6.413, -1.484, 21.48], [-1.282, 2.958, 21.48], [-3.846, 5.922, 23.074], [-6.412, 3.699, 23.073], [-3.204, 2.59, 23.074], [-8.977, 1.478, 23.073], [-5.771, 0.368, 23.072], [-2.564, -0.741, 23.074], [-8.336, -1.853, 23.072], [-5.129, -2.963, 23.074], [-7.693, -5.185, 23.073], [-3.208, -2.595, 24.666], [-5.767, -4.814, 24.667], [-4.488, 4.068, 24.667], [-0.642, -0.373, 24.667], [-7.055, 1.847, 24.664], [-3.847, 0.736, 24.662], [-1.925, 6.286, 24.667], [-6.413, -1.485, 24.665], [-1.282, 2.956, 24.666], [-5.768, 5.548, 26.068], [-8.334, 3.33, 26.069], [-5.133, 2.215, 26.061], [-3.208, 7.768, 26.068], [-7.695, -0.005, 26.067], [-4.492, -1.115, 26.065], [-2.565, 4.432, 26.068], [-7.051, -3.335, 26.068], [-1.924, 1.104, 26.067], [-3.843, 5.914, 27.463], [-6.408, 3.696, 27.462], [-3.215, 2.576, 27.458], [-8.979, 1.475, 27.46], [-5.774, 0.366, 27.46], [-2.571, -0.746, 27.464], [-8.334, -1.861, 27.464], [-5.127, -2.967, 27.466], [-7.695, -5.185, 27.462], [-3.201, -2.608, 29.06], [-5.764, -4.814, 29.064], [-4.475, 4.053, 29.064], [-0.656, -0.363, 29.054], [-7.049, 1.859, 29.058], [-3.863, 0.734, 29.067], [-1.914, 6.282, 29.057], [-6.408, -1.484, 29.066], [-1.299, 2.953, 29.055]]}}, {"contact_face": "(0001)", "contact_strains_percent": [-4.8, -4.8], "area_angstrom2": 38.4, "formula": "P28Si46Ti32", "electron_barrier_eV": 0.41, "hole_barrier_eV": 0.71, "interface_energy_J_per_m2": 1.44, "k_mesh": [6, 6, 1], "largest_force_eV_per_angstrom": 0.092, "relaxation_settled": true, "thickest_mixed_layer_angstrom": 0.0, "contact_atoms": 60, "contact_atoms_over_3.6_angstrom_from_the_semiconductors": 50, "structure_from_the_learned_potential": {"lattice_angstrom": [[0.0, 6.662, 0.0], [-5.77, -3.331, 0.0], [-0.007, -1.124, 46.789]], "species": ["Ti", "Ti", "Ti", "Ti", "P", "P", "P", "P", "Ti", "Ti", "Ti", "Ti", "Si", "Si", "Si", "Si", "Si", "Si", "Si", "Si", "Si", "Si", "Si", "Si", "Si", "Si", "Si", "Si", "Si", "Si", "Si", "Si", "Si", "Si", "Si", "Si", "Si", "Si", "Si", "Si", "Si", "Si", "Si", "Si", "Si", "Si", "Si", "Si", "Si", "Si", "Si", "Si", "Si", "Si", "Si", "Si", "Si", "Si", "Ti", "Ti", "Ti", "Ti", "P", "P", "P", "P", "Ti", "Ti", "Ti", "Ti", "P", "P", "P", "P", "Ti", "Ti", "Ti", "Ti", "P", "P", "P", "P", "Ti", "Ti", "Ti", "Ti", "P", "P", "P", "P", "Ti", "Ti", "Ti", "Ti", "P", "P", "P", "P", "Ti", "Ti", "Ti", "Ti", "P", "P", "P", "P"], "cartesian_positions_angstrom": [[-1.935, 2.23, -15.634], [-4.794, 3.875, -15.635], [-4.79, 0.578, -15.633], [-1.916, 5.558, -15.586], [-5.763, -1.104, -14.251], [-2.917, 3.858, -14.126], [-2.888, 0.612, -14.126], [-5.713, 2.213, -14.124], [-0.984, 3.852, -12.807], [-3.861, -1.057, -12.808], [-0.906, 0.56, -12.804], [-3.837, 2.226, -12.512], [-1.911, 5.557, -10.989], [-5.756, -1.096, -10.937], [-5.5, 3.205, -10.587], [-3.832, 0.304, -10.585], [-2.163, 3.18, -10.585], [-5.734, 3.319, -8.246], [-3.843, 0.035, -8.244], [-1.945, 3.314, -8.243], [-3.84, -2.202, -7.464], [-1.903, 1.099, -7.463], [-0.011, 4.436, -7.464], [-1.923, 1.11, -5.104], [-3.846, -2.221, -5.104], [0.0, 4.442, -5.104], [0.0, 2.221, -4.318], [-1.923, -1.11, -4.318], [-3.846, 2.221, -4.318], [0.0, 2.221, -1.963], [-1.923, -1.11, -1.963], [-3.846, 2.221, -1.963], [-3.846, 0.0, -1.178], [0.0, 6.662, -1.178], [-1.923, 3.331, -1.178], [-3.846, 0.0, 1.178], [0.0, 6.662, 1.178], [-1.923, 3.331, 1.178], [-1.923, 1.11, 1.963], [-3.846, -2.221, 1.963], [0.0, 4.442, 1.963], [-1.923, 1.11, 4.318], [-3.846, -2.221, 4.318], [0.0, 4.442, 4.318], [0.0, 2.221, 5.104], [-1.923, -1.11, 5.104], [-3.846, 2.221, 5.104], [-1.915, 5.559, 7.463], [-0.021, 2.228, 7.461], [-3.852, 2.201, 7.463], [-5.748, 3.345, 8.239], [-1.956, 3.346, 8.24], [-3.855, -0.035, 8.241], [-5.521, 3.476, 10.579], [-2.181, 3.484, 10.58], [-3.864, -0.301, 10.58], [-5.774, 1.113, 10.919], [-1.934, 1.105, 10.974], [-3.853, 4.436, 12.504], [-0.992, 2.812, 12.79], [-0.918, 6.103, 12.793], [-3.874, 1.062, 12.795], [-2.901, -0.61, 14.114], [-5.727, -2.21, 14.113], [-2.926, 2.806, 14.113], [-5.775, 1.105, 14.24], [-1.926, 1.105, 15.573], [-4.8, -0.577, 15.622], [-4.804, 2.788, 15.622], [-1.945, 4.434, 15.623], [-3.834, 1.106, 17.218], [-0.971, 2.756, 17.218], [-3.85, 4.435, 17.244], [-0.973, 6.113, 17.218], [-4.814, 2.767, 18.859], [-1.922, 4.434, 18.859], [-4.812, -0.557, 18.859], [-1.926, 1.104, 18.863], [-5.772, 1.104, 20.31], [-2.888, 2.771, 20.307], [-5.771, -2.226, 20.307], [-2.888, -0.563, 20.307], [-3.848, 1.105, 21.756], [-0.965, 2.77, 21.756], [-3.849, 4.436, 21.757], [-0.964, 6.103, 21.756], [-4.81, 2.769, 23.389], [-1.925, 4.435, 23.389], [-4.81, -0.562, 23.389], [-1.925, 1.103, 23.39], [-3.848, 1.105, 25.021], [-0.964, 2.771, 25.021], [-3.848, 4.436, 25.021], [-0.964, 6.1, 25.021], [-5.77, 1.103, 26.471], [-2.887, 2.768, 26.471], [-5.771, -2.228, 26.468], [-2.886, -0.561, 26.471], [-4.811, 2.772, 27.919], [-1.923, 4.434, 27.916], [-4.809, -0.566, 27.919], [-1.919, 1.104, 27.919], [-3.847, 1.102, 29.532], [-0.967, 2.782, 29.559], [-3.832, 4.432, 29.559], [-0.97, 6.088, 29.559]]}, "structure_relaxed_in_r2scan": {"lattice_angstrom": [[0.0, 6.662, 0.0], [-5.77, -3.331, 0.0], [-0.012, -1.121, 46.627]], "species": ["Ti", "Ti", "Ti", "Ti", "P", "P", "P", "P", "Ti", "Ti", "Ti", "Ti", "Si", "Si", "Si", "Si", "Si", "Si", "Si", "Si", "Si", "Si", "Si", "Si", "Si", "Si", "Si", "Si", "Si", "Si", "Si", "Si", "Si", "Si", "Si", "Si", "Si", "Si", "Si", "Si", "Si", "Si", "Si", "Si", "Si", "Si", "Si", "Si", "Si", "Si", "Si", "Si", "Si", "Si", "Si", "Si", "Si", "Si", "Ti", "Ti", "Ti", "Ti", "P", "P", "P", "P", "Ti", "Ti", "Ti", "Ti", "P", "P", "P", "P", "Ti", "Ti", "Ti", "Ti", "P", "P", "P", "P", "Ti", "Ti", "Ti", "Ti", "P", "P", "P", "P", "Ti", "Ti", "Ti", "Ti", "P", "P", "P", "P", "Ti", "Ti", "Ti", "Ti", "P", "P", "P", "P"], "cartesian_positions_angstrom": [[-1.927, 2.229, -15.59], [-4.801, 3.879, -15.588], [-4.781, 0.572, -15.592], [-1.917, 5.56, -15.591], [-5.76, -1.101, -14.216], [-2.905, 3.867, -14.107], [-2.876, 0.599, -14.101], [-5.728, 2.204, -14.108], [-0.986, 3.866, -12.78], [-3.845, -1.051, -12.788], [-0.903, 0.536, -12.793], [-3.842, 2.222, -12.532], [-1.928, 5.571, -10.923], [-5.772, -1.114, -10.894], [-5.491, 3.185, -10.607], [-3.861, 0.314, -10.601], [-2.166, 3.174, -10.603], [-5.748, 3.322, -8.263], [-3.851, 0.031, -8.26], [-1.947, 3.327, -8.262], [-3.845, -2.206, -7.468], [-1.91, 1.108, -7.468], [-0.008, 4.438, -7.466], [-1.923, 1.11, -5.104], [-3.846, -2.221, -5.104], [0.0, 4.442, -5.104], [0.0, 2.221, -4.318], [-1.923, -1.11, -4.318], [-3.846, 2.221, -4.318], [0.0, 2.221, -1.963], [-1.923, -1.11, -1.963], [-3.846, 2.221, -1.963], [-3.846, 0.0, -1.178], [0.0, 6.662, -1.178], [-1.923, 3.331, -1.178], [-3.846, 0.0, 1.178], [0.0, 6.662, 1.178], [-1.923, 3.331, 1.178], [-1.923, 1.11, 1.963], [-3.846, -2.221, 1.963], [0.0, 4.442, 1.963], [-1.923, 1.11, 4.318], [-3.846, -2.221, 4.318], [0.0, 4.442, 4.318], [0.0, 2.221, 5.104], [-1.923, -1.11, 5.104], [-3.846, 2.221, 5.104], [-1.913, 5.556, 7.472], [-0.012, 2.227, 7.472], [-3.85, 2.205, 7.47], [-5.743, 3.339, 8.268], [-1.947, 3.34, 8.27], [-3.841, -0.03, 8.269], [-5.502, 3.46, 10.618], [-2.186, 3.481, 10.624], [-3.865, -0.292, 10.619], [-5.775, 1.094, 10.929], [-1.909, 1.103, 10.96], [-3.851, 4.432, 12.557], [-1.014, 2.807, 12.838], [-0.911, 6.125, 12.831], [-3.858, 1.06, 12.825], [-2.895, -0.601, 14.151], [-5.737, -2.204, 14.145], [-2.927, 2.79, 14.152], [-5.771, 1.109, 14.266], [-1.924, 1.105, 15.643], [-4.802, -0.57, 15.645], [-4.811, 2.793, 15.647], [-1.938, 4.428, 15.644], [-3.842, 1.109, 17.24], [-0.967, 2.769, 17.247], [-3.848, 4.441, 17.262], [-0.972, 6.108, 17.248], [-4.819, 2.763, 18.882], [-1.929, 4.436, 18.887], [-4.809, -0.562, 18.885], [-1.927, 1.107, 18.885], [-5.773, 1.104, 20.306], [-2.89, 2.772, 20.309], [-5.772, -2.226, 20.307], [-2.887, -0.559, 20.308], [-3.85, 1.107, 21.738], [-0.964, 2.772, 21.739], [-3.85, 4.438, 21.737], [-0.962, 6.102, 21.737], [-4.811, 2.771, 23.357], [-1.926, 4.436, 23.356], [-4.811, -0.56, 23.355], [-1.925, 1.104, 23.355], [-3.847, 1.106, 24.973], [-0.962, 2.77, 24.972], [-3.849, 4.438, 24.972], [-0.963, 6.102, 24.97], [-5.77, 1.103, 26.396], [-2.886, 2.772, 26.397], [-5.773, -2.228, 26.399], [-2.887, -0.56, 26.399], [-4.81, 2.768, 27.812], [-1.923, 4.435, 27.814], [-4.814, -0.571, 27.817], [-1.927, 1.106, 27.815], [-3.847, 1.109, 29.431], [-0.964, 2.778, 29.45], [-3.842, 4.432, 29.443], [-0.964, 6.099, 29.443]]}}], "notes_on_the_results": {"notes": ["the search could add or remove atoms at the chemical potentials given, as if from a reservoir, and the interface energy includes what that gained; had the two crystals been their only source, with pure elements left over, the same cells would give 2.55 J/m², or less if those elements reacted in turn"]}, "run_times": ["structure search with the learned potential PET-MAD, 2 runs (106 to 243 atoms): 705 to 1,337 s each on 16 vCPUs (AMD EPYC).", "r²SCAN relaxation in our DFT code, 2 runs (106 to 243 atoms): 70 to 201 s each on 16 vCPUs (AMD EPYC, Intel Xeon).", "r²SCAN single point in our DFT code (243 atoms): 1,070 s on 60 vCPUs (Intel Xeon).", "r²SCAN single point in our DFT code (106 atoms): 141 s on 16 vCPUs (Intel Xeon)."]}